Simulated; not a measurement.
{"material": "Tl(0001) on BaWO₄(001) (scheelite structure)", "family": "metal films on oxides and halides", "design": {"metal": "Tl(0001)", "substrate": "BaWO4(001)"}, "interface": "Tl(0001) on BaWO₄(001) (scheelite structure)", "metal_structure": "hcp", "model": "A clean film on a clean face, at 0 K. It is strained to a common cell with at least six of its atoms to a layer, and never to a smaller one or a multiple of that, even where the two lattices match, so it usually meets the face at many different sites. The work of adhesion is the work to part them, or twice the metal's surface energy if that is less. The contact angle follows from it by the Young–Dupré equation.", "method": "r²SCAN+rVV10 with PAW at 450 eV, in the DFT code. The learned potential PET-MAD searched for the face's reconstruction and the film's placing, and DFT relaxed the lowest that it found, with the ceramic's lower half held and the film's outer layers rigid. There is no dipole correction. Each material's crystal and surface energy, and an insulator's band edges, were calculated once beforehand, and aren't among this design's timed runs.", "check_against_measurements": {"summary": "The work of adhesion was compared with published wetting, mostly read at second hand (Harding 1970, Ogino 1973, Li 1992, Gladkikh 2015, and others). Nearly all is of liquid drops, whose works were divided by 0.78, the median ratio of the liquids' measured tensions to the calculated surface energies. On 46 pairs, changes were 0.73 J/m² off, against 0.84 for predicting none, but changes of substrate alone were no better than predicting none, and Fe, Co and Ni on silica came out about 1 J/m² too low. So the least change is supported only for a change of metal. A single contact angle, fitted to all pairs, does better, at 0.60. Pairs that reacted in the laboratory were left out, though some are allowed here, such as Ti on MgO. The angle was not scored, and the height and the barrier are unchecked. Three pairs that were found later, on Y₂O₃ and BaTiO₃, were missed by 0.4 to 0.6 J/m², and leave those figures nearly as they are. Only 16 of the listed crystals were compared, so the rest are unchecked, as are films of Sb, Bi and compounds.", "properties": {"work of adhesion": {"bar": "missed, with an error in a change of 0.73 J/m² where at most 0.45 was allowed, and 73% of signs right where 80% were needed", "least_change_taken_as_resolved": "0.8 J/m²"}}, "failed": {"a work of adhesion's change between two substrates": "an error in a change of 0.68 J/m², against a bar of 0.45 and 0.60 for predicting no change"}}, "warnings": ["There is no Hubbard U, and no spin unless the metal is a magnet, so electrons that pass to the oxide's cations are poorly described.", "To fit the cell, the film is strained by over 7% in one direction, far more than a thick film would hold. The work to part is that strained film's, while the metal's surface energy, which sets the contact angle and caps the work of adhesion, is the unstrained one."], "work_of_adhesion_J_per_m2": 0.36, "work_to_part_J_per_m2": 0.36, "work_to_part_before_sides_relax_J_per_m2": 0.36, "work_to_part_by_PET_MAD_J_per_m2": 0.27, "contact_angle_degrees": 104, "metal_surface_energy_J_per_m2": 0.47, "ceramic_surface_energy_mean_of_both_faces_J_per_m2": 0.58, "first_layer_above_highest_ceramic_atom_angstrom": 2.86, "first_layer_to_nearest_ceramic_atom": {"Tl–O": {"least_angstrom": 2.92, "mean_angstrom": 3.31}, "Tl–Ba": {"least_angstrom": 3.98, "mean_angstrom": 4.37}, "Tl–W": {"least_angstrom": 4.01, "mean_angstrom": 4.44}}, "in_the_top_angstrom_of_a_cell_of_the_bare_face": "2 O and 1 Ba", "area_angstrom2": 63.1, "film_principal_strains": [0.0728, -0.0709], "angle_as_laid_between_film_shortest_in_plane_bond_and_face_shortest_repeat_degrees": 0.0, "k_mesh": [5, 2, 1], "electron_barrier_with_HSE06_edges_eV": 1.74, "ceramic_HSE06_gap_on_its_mesh_eV": 6.33, "barrier_range_over_the_middle_atoms_eV": 0.18, "barrier_definition": "The bulk's HSE06 conduction edge, lined up on the electrostatic potential at the slab's middle atoms, less the slab's r²SCAN+rVV10 Fermi level. The range is the span of those atoms' line-ups. That span is between single sites of a thin, relaxed slab, and isn't the mean's error. In 173 test designs the innermost atoms alone moved the mean by at most about 0.25 eV.", "bulk_HSE06_and_r2SCAN_edges_seconds_on_16_CPUs": 168, "crystals": ["BaWO₄ is indexed in I41/a, with a = 5.615 Å, c = 12.570 Å, as DFT relaxed it. It started from the Materials Project's entry mp-19048, which PET-MAD relaxed first."], "structure_relaxed_by_PET_MAD": {"cell_angstrom": [[5.615, 0.0, 0.0], [0.0, 11.23, 0.0], [0.0, 0.0, 33.535]], "elements": ["O", "O", "O", "O", "Ba", "Ba", "W", "W", "O", "O", "O", "O", "O", "O", "O", "O", "Ba", "Ba", "W", "W", "O", "O", "O", "O", "O", "O", "O", "O", "Ba", "Ba", "W", "W", "O", "O", "O", "O", "O", "O", "O", "O", "Ba", "Ba", "W", "W", "O", "O", "O", "O", "Tl", "Tl", "Tl", "Tl", "Tl", "Tl", "Tl", "Tl", "Tl", "Tl", "Tl", "Tl", "Tl", "Tl", "Tl", "Tl", "Tl", "Tl", "Tl", "Tl", "Tl", "Tl", "Tl", "Tl"], "positions_angstrom": [[4.816, 1.609, 5.5], [4.816, 7.224, 5.5], [0.796, 4.017, 5.501], [0.796, 9.631, 5.501], [2.811, -0.0, 6.404], [2.811, 5.615, 6.404], [0.002, 2.81, 6.517], [0.002, 8.425, 6.517], [4.321, 3.636, 7.463], [4.321, 9.251, 7.463], [1.304, 1.982, 7.453], [1.304, 7.596, 7.453], [4.326, 0.741, 8.534], [4.326, 6.356, 8.534], [1.295, 4.875, 8.536], [1.295, 10.49, 8.536], [2.808, 2.806, 9.549], [2.808, 8.421, 9.549], [0.001, 11.229, 9.524], [0.001, 5.614, 9.524], [0.719, 1.291, 10.527], [0.719, 6.906, 10.527], [4.896, 4.324, 10.527], [4.896, 9.938, 10.527], [2.096, 4.332, 11.792], [2.1, 9.948, 11.797], [3.513, 1.288, 11.804], [3.518, 6.896, 11.79], [-0.001, 2.805, 12.673], [-0.002, 8.424, 12.668], [2.805, 11.23, 12.801], [2.808, 5.614, 12.791], [1.51, 0.746, 13.792], [1.514, 6.363, 13.781], [4.1, 4.863, 13.783], [4.099, 10.484, 13.793], [1.482, 3.582, 14.889], [1.474, 9.198, 14.885], [4.126, 2.028, 14.898], [4.121, 7.635, 14.867], [0.003, -0.008, 15.885], [0.001, 5.625, 15.865], [2.805, 2.811, 15.82], [2.802, 8.414, 15.802], [3.554, 4.062, 16.843], [3.561, 9.636, 16.846], [2.059, 1.584, 16.865], [2.07, 7.181, 16.848], [9.184, 12.086, 19.553], [6.429, 10.205, 19.814], [9.182, 15.795, 19.534], [6.384, 13.947, 19.692], [9.218, 19.593, 19.506], [6.405, 17.696, 19.763], [5.966, 12.099, 22.537], [8.796, 10.218, 22.484], [5.972, 15.815, 22.556], [8.789, 13.946, 22.477], [5.968, 19.567, 22.548], [8.793, 17.698, 22.495], [9.36, 12.075, 25.277], [6.552, 10.203, 25.277], [9.36, 15.818, 25.277], [6.552, 13.946, 25.277], [9.36, 19.561, 25.277], [6.552, 17.689, 25.277], [5.616, 12.075, 28.035], [8.424, 10.203, 28.035], [5.616, 15.818, 28.035], [8.424, 13.946, 28.035], [5.616, 19.561, 28.035], [8.424, 17.689, 28.035]]}, "structure_relaxed_by_DFT": {"cell_angstrom": [[5.615, 0.0, 0.0], [0.0, 11.23, 0.0], [0.0, 0.0, 33.535]], "elements": ["O", "O", "O", "O", "Ba", "Ba", "W", "W", "O", "O", "O", "O", "O", "O", "O", "O", "Ba", "Ba", "W", "W", "O", "O", "O", "O", "O", "O", "O", "O", "Ba", "Ba", "W", "W", "O", "O", "O", "O", "O", "O", "O", "O", "Ba", "Ba", "W", "W", "O", "O", "O", "O", "Tl", "Tl", "Tl", "Tl", "Tl", "Tl", "Tl", "Tl", "Tl", "Tl", "Tl", "Tl", "Tl", "Tl", "Tl", "Tl", "Tl", "Tl", "Tl", "Tl", "Tl", "Tl", "Tl", "Tl"], "positions_angstrom": [[4.816, 1.609, 5.5], [4.816, 7.224, 5.5], [0.796, 4.017, 5.501], [0.796, 9.631, 5.501], [2.811, -0.0, 6.404], [2.811, 5.615, 6.404], [0.002, 2.81, 6.517], [0.002, 8.425, 6.517], [4.321, 3.636, 7.463], [4.321, 9.251, 7.463], [1.304, 1.982, 7.453], [1.304, 7.596, 7.453], [4.326, 0.741, 8.534], [4.326, 6.356, 8.534], [1.295, 4.875, 8.536], [1.295, 10.49, 8.536], [2.808, 2.806, 9.549], [2.808, 8.421, 9.549], [0.001, 11.229, 9.524], [0.001, 5.614, 9.524], [0.719, 1.291, 10.527], [0.719, 6.906, 10.527], [4.896, 4.324, 10.527], [4.896, 9.938, 10.527], [2.09, 4.342, 11.729], [2.093, 9.957, 11.737], [3.52, 1.266, 11.737], [3.524, 6.879, 11.727], [-0.001, 2.8, 12.679], [-0.0, 8.422, 12.679], [2.807, 11.226, 12.763], [2.808, 5.611, 12.752], [1.514, 0.751, 13.745], [1.516, 6.366, 13.734], [4.098, 4.851, 13.734], [4.098, 10.469, 13.745], [1.497, 3.619, 14.771], [1.497, 9.239, 14.776], [4.106, 1.976, 14.773], [4.109, 7.595, 14.761], [0.0, -0.008, 15.903], [0.001, 5.616, 15.877], [2.805, 2.803, 15.702], [2.807, 8.415, 15.699], [3.583, 4.019, 16.724], [3.586, 9.614, 16.74], [2.034, 1.603, 16.748], [2.043, 7.202, 16.731], [9.276, 12.095, 19.539], [6.535, 10.201, 19.686], [9.298, 15.818, 19.582], [6.503, 13.948, 19.59], [9.334, 19.582, 19.604], [6.546, 17.721, 19.645], [5.889, 12.093, 22.276], [8.722, 10.222, 22.282], [5.896, 15.819, 22.29], [8.712, 13.946, 22.278], [5.896, 19.562, 22.299], [8.721, 17.69, 22.302], [9.337, 12.081, 24.881], [6.53, 10.21, 24.881], [9.337, 15.825, 24.881], [6.53, 13.953, 24.881], [9.337, 19.568, 24.881], [6.53, 17.696, 24.881], [5.594, 12.081, 27.64], [8.402, 10.21, 27.64], [5.594, 15.825, 27.64], [8.402, 13.953, 27.64], [5.594, 19.568, 27.64], [8.402, 17.696, 27.64]]}, "run_times": ["search of a film's placings with PET-MAD (72 atoms): 58 s on 16 vCPUs (AMD EPYC).", "r²SCAN+rVV10 relaxation of a slab, 5 runs (24 to 72 atoms): 35 to 141 s each on 16 vCPUs (AMD EPYC, Intel Xeon).", "r²SCAN+rVV10 levels of a slab (72 atoms): 45 s on 16 vCPUs (AMD EPYC)."]}